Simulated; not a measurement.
{"step": "Si2H6* → 2 SiH3*", "covered_by": "Br*, 12 in the cell, or 8.8 a nm²", "face": "C54-TiSi₂(111)", "about": "Part of a network of reactions for the thermal atomic layer deposition of TiSi2 on itself. The slab was cut from the crystal at rev-vdW-DF2's lattice (a = 4.805, b = 8.267, c = 8.541 Å), and is 6.9 Å thick, with its lowest 42% of atoms held and Si outermost. In rev-vdW-DF2 it had the lowest surface energy of 26 endings of 9 low-index faces that aren't polar, each in its smallest cell, at chemical potentials midway between those of the film's equilibria with its two neighbouring solids. In rev-vdW-DF2's tests of this slab with Cl, CO and an adatom, a finer k-mesh than the energies' moved an energy of adsorption by up to 0.01 eV (1.1%), a wider cell (where the site was the same) by 0.006 eV (0.5%), and more held layers by 0.04 eV (3.5%), where the percentages are of those energies' mean size. The film is taken to be this form of the crystal, though it may grow in another, or be amorphous.", "method": "Plane-wave PAW DFT in our DFT code. rev-vdW-DF2 made the structures and vibrations, from starts that learned potentials proposed, and r²SCAN+rVV10, optB88-vdW and RPBE are single points on those structures. optB88-vdW is close kin to rev-vdW-DF2, so their agreement shows little. RPBE has no dispersion, so it binds large fragments too weakly, to the slab and to each other. A star marks what is adsorbed. Energies are electronic, with no zero-point energy unless they say so. PET-MAD ran with D3 dispersion. The slab is Ti24Si48, with its lowest 30 atoms held, in a cell of 1.36 nm² by 27.5 Å, with a dipole correction. Its k-mesh is 2×2 shifted for structures and 3×3 for energies, which are extrapolated from a Gaussian smearing of 0.2 eV. Each energy had a search for lower electronic states. rev-vdW-DF2's also tested for a magnet, and the other methods have spin only where it found one. In a bond or a structure the slab's atoms are marked (s) and the layer's (l), and z is from the slab's highest atom under the layer alone. Atoms count as bonded within 1.22 times the sum of their covalent radii plus 0.1 Å, and hollows of different stacking aren't told apart. Wavenumbers are with the slab held still, so by the reduced mass the stretch of a bond to one of its atoms is too low, by up to about half where that atom is much the lighter. The layer is held still too, so the stretch of a heavy atom's bond to one of its light atoms can be several times too low. The layer's copies are spectators, and whatever the equation names is added to them. Every structure has that same count, which stay whole on the slab but are arranged anew, and its energy is taken against the layer alone, as its own search arranged it, which needn't be the lowest way. What is added can squeeze the spectators into the rest of a small cell, which can cost more than on a wide face at this coverage. Only a metal atom that is added, bare or in a complex, may bond to spectators, and not if one of its ligands is their like. Any other bond to one counts as another species, and so as another step. Whether such a layer would form, or last at a process's temperature, isn't tested here. Each reactant and product is at its lowest found, in a cell of its own with the whole layer. But Si2H6* was sought by landing the free molecule, so a lower form may lie behind a barrier. A path may pass through such a form, and the values still count from the given one.", "the_layer_alone_in_rev-vdW-DF2": {"copies_by_their_bonds": {"Br to 1 Si and 1 Ti": 5, "Br to 1 Si": 4, "Br to 1 Si and 2 Ti": 2, "Br to 2 Si and 1 Ti": 1}, "it_rebuilds_the_face": "It moves atoms of the slab by up to about 1.8 Å."}, "search": "The learned potential PET-MAD began 36 scans and 80 guesses with the bonds half made, tried tops in 64 further arrangements of the spectators, and refined the lowest.", "known_errors": ["Against 15 barriers of small molecules on Ru, Rh, Ir and NiAl, derived from measurements (three are those of functionals that match molecular beams, one of them RPBE), the mean absolute error was 0.41 eV (46% of the mean size) in rev-vdW-DF2, 0.50 (55%) in r²SCAN+rVV10, 0.35 (39%) in optB88-vdW and 0.16 (18%) in RPBE. On average rev-vdW-DF2 put the 7 from the gas 0.56 eV (77%) too low, the 5 splittings on the surface 0.29 eV (31%) too low and the 3 recombinations 0.28 eV (22%) too high. In rev-vdW-DF2, 29 differences between them of over 0.2 eV (0.87 on average) were 58% off, and 86% had the right sign. So rev-vdW-DF2 missed our pass mark (0.2 eV and 25%, with differences under 50% off and 85% right in sign). RPBE met it. Trends between faces are barely tested. No measured case had a halogen, a precursor or a large ligand, or was on Mo or a silicide.", "That check is of clean faces. Among spectators only two values were checked, water's binding among O on Ru and CO's barrier to burning among O on Rh (with 0.44 of a layer, against the measured 0.5), and the mean absolute error was 0.18 eV (20% of the mean size) in rev-vdW-DF2, 0.33 (37%) in r²SCAN+rVV10, 0.18 (21%) in optB88-vdW and 0.27 (30%) in RPBE. These are too few for a pass.", "A lower arrangement may exist. A fragment that is no step's reactant has seldom had such a start.", "Of 161 random states and tops on covered faces, a search twice as long from another seed found one lower by over 0.1 eV for 29 (18%), by 1.12 eV at most, and only a higher one for 25. It found one for 1 of the 2 that had none.", "In 14 random cases with no spin in the narrower cells, VASP's r²SCAN+rVV10 gave the saddles' heights over their two ends within 0.008 eV of this program's on average (1.0% of their mean size), and 0.04 eV at worst."], "outcome": "Its barrier is unknown, which doesn't show that the step is slow. The search with the potential found no path from these reactants to these products. That may mean that the layer leaves it no room or reacts with it, or only that the search failed.", "reaction_energy_eV": {"covered": {"r²SCAN+rVV10": 1.29, "optB88-vdW": 1.1, "RPBE": 2.23, "signs": "agree"}, "clean": {"rev-vdW-DF2": -0.34, "r²SCAN+rVV10": -0.37, "optB88-vdW": -0.3, "RPBE": -0.29}}, "notes": ["On the clean face's lowest proposed path DFT found no saddle, as it only falls towards the products, so there is no top to compare.", "Si2H6* is bound differently on the clean face (Si to 1 Si and 1 Ti; H to 1 Si and 1 Ti), so the two faces' values are of unlike states."], "doubts": ["Some of these results are doubtful; see the notes after them."], "notes_on_the_results": {"doubts": ["Si2H6*, with the layer, moves an atom of the slab by about 1.74 Å, so it doesn't simply lie on the face as that was cut.", "In rev-vdW-DF2 2 of 5 starts of Si2H6* on the clean face didn't stay as they were. The lowest of those became SiH3SiH2* + H*, 0.02 eV below the given state, which may be short-lived.", "SiH3*, with the layer, moves an atom of the slab by about 2.11 Å, so it doesn't simply lie on the face as that was cut.", "In rev-vdW-DF2 2 of 4 starts of SiH3* didn't stay as they were. The lowest of those moved an atom of the surface by 2.7 Å, 0.30 eV below the given state, which may be short-lived.", "The layer itself may not last. In rev-vdW-DF2 a structure of it in which one of the slab's atoms left its site lay 0.65 eV lower, and was set aside."]}, "run_times": ["a search for a fragment's layers with the learned potential PET-MAD (96 atoms): 2,700 s on 16 vCPUs (AMD EPYC).", "anneals by molecular dynamics, and relaxations with a learned potential, and not DFT (84 atoms): 110 s on one shared H100.", "relaxations with a learned potential, and not DFT (84 atoms): 3 s on one shared H100.", "rev-vdW-DF2 relaxation of a slab in our DFT code, 4 runs (84 atoms): 79 to 117 s each on 16 vCPUs (AMD EPYC).", "rev-vdW-DF2 single point on a slab in our DFT code, with a search for lower electronic states (84 atoms): 287 s on 16 vCPUs (AMD EPYC).", "a search for a fragment's poses with the learned potential PET-MAD (80 atoms): 400 s on 16 vCPUs (AMD EPYC).", "a search for a step's saddles with the learned potential PET-MAD, 2 runs (80 to 92 atoms): 1,278 to 1,992 s each on 16 vCPUs (AMD EPYC).", "a search for a fragment's poses among spectators with the learned potential PET-MAD (92 atoms): 442 s on 16 vCPUs (AMD EPYC)."]}